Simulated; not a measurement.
{"series": "cyclo[CCHCH(O)CHCH]* + O* → cyclo[CCCH(O)CHCH]* + OH*, on the clean faces of conductors", "what_changes": "the face", "about": "These values are gathered from the members' own records, and the series may have further members that aren't given here. A pair of members is compared in the methods that have both. The methods disagree on it if two put it in opposite orders, each by more than any stated margin, and it's otherwise too close to tell if one is within that margin. Signs are counted likewise. A percentage is null where the mean size is within the margin. Agreement between methods doesn't show that they're right.", "quantities": [{"quantity": "the reaction's energy, in eV", "methods_and_checks": ["Plane-wave PAW DFT. rev-vdW-DF2 made the structures and vibrations, from starts that learned potentials proposed, and r²SCAN+rVV10, optB88-vdW and RPBE are single points on those structures. optB88-vdW is close kin to rev-vdW-DF2, so their agreement shows little, and RPBE has no dispersion, so it binds large fragments too weakly. A star marks what is adsorbed. Each fragment is alone in its cell on a clean face, where a film that grows is crowded and rough. Energies are electronic, with no zero-point energy unless they say so. Against 9 binding energies of H, O and small molecules on Ru, Rh and Ir, derived from measurements, the mean absolute error was 0.33 eV (29% of the mean size) in rev-vdW-DF2, 0.49 (43%) in r²SCAN+rVV10, 0.33 (29%) in optB88-vdW and 0.29 (25%) in RPBE. In rev-vdW-DF2, all of them were too strong. RPBE's error is mostly that of NH₃ and two alkanes, which it binds too weakly or not at all. In rev-vdW-DF2, 7 differences between them of over 0.2 eV (0.61 on average) were 25% off, and 100% had the right sign. So rev-vdW-DF2 missed our pass mark (0.2 eV and 25%, with differences under 50% off and 85% right in sign). Trends between faces are barely tested. No measured case had a halogen, a precursor or a large ligand, or was on Mo or a compound."], "members": [{"member": "Ir(211)", "rev-vdW-DF2": 0.01, "r²SCAN+rVV10": -0.15, "optB88-vdW": 0.12, "RPBE": 0.3}, {"member": "Mo(321)", "rev-vdW-DF2": -0.02, "r²SCAN+rVV10": -0.07, "optB88-vdW": 0.0, "RPBE": -0.31}, {"member": "Ru(10-11)", "rev-vdW-DF2": 0.84, "r²SCAN+rVV10": 0.77, "optB88-vdW": 0.85, "RPBE": 0.92}], "agreement": {"margin": 0.05, "all methods but RPBE": {"on_each_member's_sign": {"agree": 1, "disagree": 1, "too_close_to_tell": 1}, "on_each_pair's_order": {"agree": 2, "disagree": 1}}, "all methods": {"on_each_member's_sign": {"agree": 1, "disagree": 1, "too_close_to_tell": 1}, "on_each_pair's_order": {"agree": 2, "disagree": 1}}, "r²SCAN+rVV10 against rev-vdW-DF2": {"on_each_member's_sign": {"agree": 1, "disagree": 0, "too_close_to_tell": 2}, "on_each_pair's_order": {"agree": 2, "disagree": 0, "too_close_to_tell": 1}, "mean_difference": -0.0933, "mean_absolute_difference_as_percent_of_the_mean_size": 32.2, "mean_absolute_difference_in_changes_between_members_as_percent_of_their_mean_size": 12.8}, "optB88-vdW against rev-vdW-DF2": {"on_each_member's_sign": {"agree": 1, "disagree": 0, "too_close_to_tell": 2}, "on_each_pair's_order": {"agree": 2, "disagree": 0, "too_close_to_tell": 1}, "mean_difference": 0.0467, "mean_absolute_difference_as_percent_of_the_mean_size": 16.1, "mean_absolute_difference_in_changes_between_members_as_percent_of_their_mean_size": 11.6}, "RPBE against rev-vdW-DF2": {"on_each_member's_sign": {"agree": 1, "disagree": 0, "too_close_to_tell": 2}, "on_each_pair's_order": {"agree": 2, "disagree": 0, "too_close_to_tell": 1}, "mean_difference": 0.0267, "mean_absolute_difference_as_percent_of_the_mean_size": 75.9, "mean_absolute_difference_in_changes_between_members_as_percent_of_their_mean_size": 67.4}}}, {"quantity": "the barrier, as the rise from the reactants to the highest of them, the top and the products, in eV", "methods_and_checks": ["Plane-wave PAW DFT. rev-vdW-DF2 made the structures and vibrations, from starts that learned potentials proposed, and r²SCAN+rVV10, optB88-vdW and RPBE are single points on those structures. optB88-vdW is close kin to rev-vdW-DF2, so their agreement shows little, and RPBE has no dispersion, so it binds large fragments too weakly. A star marks what is adsorbed. Each fragment is alone in its cell on a clean face, where a film that grows is crowded and rough. Energies are electronic, with no zero-point energy unless they say so. Against 15 barriers of small molecules on Ru, Rh, Ir and NiAl, derived from measurements (three are those of functionals that match molecular beams, one of them RPBE), the mean absolute error was 0.41 eV (46% of the mean size) in rev-vdW-DF2, 0.50 (55%) in r²SCAN+rVV10, 0.35 (39%) in optB88-vdW and 0.16 (18%) in RPBE. On average rev-vdW-DF2 put the 7 from the gas 0.56 eV (77%) too low, the 5 splittings on the surface 0.29 eV (31%) too low and the 3 recombinations 0.28 eV (22%) too high. In rev-vdW-DF2, 29 differences between them of over 0.2 eV (0.87 on average) were 58% off, and 86% had the right sign. So rev-vdW-DF2 missed our pass mark (0.2 eV and 25%, with differences under 50% off and 85% right in sign). RPBE met it. Trends between faces are barely tested. No measured case had a halogen, a precursor or a large ligand, or was on Mo or a silicide."], "members": [{"member": "Ir(211)", "rev-vdW-DF2": 1.49, "r²SCAN+rVV10": 1.47, "optB88-vdW": 1.6, "RPBE": 1.96}, {"member": "Mo(321)", "rev-vdW-DF2": 1.56, "r²SCAN+rVV10": 1.66, "optB88-vdW": 1.61, "RPBE": 1.46}, {"member": "Ru(10-11)", "rev-vdW-DF2": 1.7, "r²SCAN+rVV10": 1.75, "optB88-vdW": 1.73, "RPBE": 1.77}], "agreement": {"margin": 0.05, "all methods but RPBE": {"on_each_member's_sign": {"agree": 3, "disagree": 0}, "on_each_pair's_order": {"agree": 2, "disagree": 0, "too_close_to_tell": 1}}, "all methods": {"on_each_member's_sign": {"agree": 3, "disagree": 0}, "on_each_pair's_order": {"agree": 1, "disagree": 2}}, "r²SCAN+rVV10 against rev-vdW-DF2": {"on_each_member's_sign": {"agree": 3, "disagree": 0}, "on_each_pair's_order": {"agree": 3, "disagree": 0}, "mean_difference": 0.0433, "mean_absolute_difference_as_percent_of_the_mean_size": 3.6, "mean_absolute_difference_in_changes_between_members_as_percent_of_their_mean_size": 57.1}, "optB88-vdW against rev-vdW-DF2": {"on_each_member's_sign": {"agree": 3, "disagree": 0}, "on_each_pair's_order": {"agree": 2, "disagree": 0, "too_close_to_tell": 1}, "mean_difference": 0.0633, "mean_absolute_difference_as_percent_of_the_mean_size": 4.0, "mean_absolute_difference_in_changes_between_members_as_percent_of_their_mean_size": 38.1}, "RPBE against rev-vdW-DF2": {"on_each_member's_sign": {"agree": 3, "disagree": 0}, "on_each_pair's_order": {"agree": 1, "disagree": 2}, "mean_difference": 0.147, "mean_absolute_difference_as_percent_of_the_mean_size": 13.5, "mean_absolute_difference_in_changes_between_members_as_percent_of_their_mean_size": 271.4}}}]}